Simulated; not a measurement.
{"formula": "Li2CaNpSe4", "space_group": "P2/m", "property": "refractive index and optical absorption", "method": {"name": "r²SCAN by independent particles, moved to HSE06's gap, without excitons, local fields, phonons or spin–orbit coupling", "program": "dft", "known_error": "We have no test on magnets, and in our tests on 54 other crystals with direct gaps over 1.2 eV, it missed the refractive index measured below the gap by 3% on average."}, "notes": ["In a magnet one shift for all transitions is crude, and those within an ion's own shell, which colour many such crystals, are missing. With Np, spin–orbit coupling could lower the edge by anything from almost nothing to about 1.2 eV, and no value from this spectrum is corrected for that. If p, d or f levels of Np form a band edge, spin–orbit coupling mixes them, which can brighten a weak or forbidden transition, though not one that parity forbids. r²SCAN misplaces the f levels of Np, so the transitions from or to them are unreliable.", "Spin–orbit coupling, which is left out, splits a partly filled f shell, and may change the gap and this spectrum markedly.", "The onsets share the error of HSE06's gap. We have no test on such magnets, and in our tests on four magnetic dioxides of actinides HSE06 missed the measured gap by 0.3 eV on average.", "The remaining notes are on the crystal's structure and ground state.", "A partly filled 5f shell has several states in r²SCAN, and a calculation can end in one that is up to 0.1 eV per atom above the lowest, with another gap and another ranking of the magnetic orders.", "The ground state's moments on neptunium are the spins alone, without the orbital moments that spin–orbit coupling brings. The real moments on neptunium, and their order, may be quite different, or they may vanish.", "r²SCAN puts the filled 5f levels of neptunium too high and the empty ones too low, so the real gap may be much wider than r²SCAN's.", "With spin–orbit coupling a gap in r²SCAN is usually too narrow, so it needn't be nearer the real one than the gap without.", "r²SCAN can choose the wrong magnetic order, or give one to a crystal that really has none."], "values": {"refractive_index_at_long_wavelengths": 2.46, "electronic_permittivity": 6.04, "refractive_index_at_589_nm": 2.75, "refractive_index_at_589_nm_by_polarisation": {"at 50° from a": 2.61, "along b": 2.8, "at 31° from c": 2.83}, "birefringence_at_long_wavelengths": 0.172, "birefringence_at_589_nm": 0.22, "abbe_number": null, "onset_of_direct_absorption_at_1_per_μm_eV": 2.23, "onset_above_band_gap_eV": 0.29, "onset_of_direct_absorption_at_10_per_μm_eV": 2.7, "direct_absorption_at_589_nm_per_μm": 0, "efficiency_of_an_ideal_solar_cell_0.5_μm_thick_by_direct_absorption_percent": 15.3}, "structure": {"cell": {"a": 6.864, "b": 4.129, "c": 7.107, "beta": 109.56}, "sites": [["Li", "1a", 0, 0, 0], ["Li", "1f", 0, 0.5, 0.5], ["Ca", "1e", 0.5, 0.5, 0], ["Np", "1g", 0.5, 0, 0.5], ["Se", "2m", 0.2493, 0, 0.7375], ["Se", "2n", 0.2464, 0.5, 0.2581]], "relaxed_in": "r²SCAN", "starting_structure": "a calculated one from the Alexandria database"}, "ground_state": {"method": "r²SCAN", "program": "dft", "energy_above_hull_meV_per_atom": 14, "magnetic_order": "antiferromagnetic"}, "notes_on_the_results": {"notes": ["Every transition is moved up by 0.87 eV, which makes the least direct gap 2.16 eV, as in HSE06. The band gap in HSE06 is 1.94 eV, and without phonons nothing is absorbed between the two.", "The transition across r²SCAN's least direct gap is weak: its Kane energy 2|p|²/m is 0.03 eV, as a mean over polarisations. The first transition at that point whose mean Kane energy is 1 eV or more lies 2.56 eV higher.", "The polarisations' onsets lie close together: their spread, from where one reaches 1 per μm to where all do, is 0.08 eV.", "Up to 9 eV, the mean ε₂, smoothed by 0.1 eV, has peaks of 5.7 at 4.9 eV and 9.1 at 7.6 eV.", "The mean index rises by 0.2671 from 656 to 486 nm, for an Abbe number of 6.6, which doesn't count, since the crystal absorbs at or near those wavelengths.", "Sunlight (AM1.5G) offers 15.9 mA/cm² above the band gap of 1.94 eV, of which a film 500 nm thick on a mirror, with no reflection at its front, absorbs 10.2 by direct transitions. With only the radiative loss of a perfect absorber with that gap, a film's efficiency would be 15.3%."]}, "run_times": {"this_property": ["HSE06 single point with band energies, 2 runs (16 atoms, 30 k-points, bands at 11 k-points, spin-polarised): 20 to 37 min each on 16 vCPUs (Intel Xeon).", "PBEsol+U single point, 2 runs (16 atoms, 8 k-points, spin-polarised): 16 to 38 s each on 4 vCPUs (Intel Xeon).", "PBEsol+U search for the lowest filling of the orbitals (16 atoms, 8 k-points, spin-polarised, light settings): 40 s on 4 vCPUs (Intel Xeon).", "r²SCAN single point with independent-particle optics, 2 runs (16 atoms, 112 k-points, spin-polarised): 7.3 min (1 k-point for the optics, 58 empty bands) and 13 min (105 empty bands, k·p interpolation between the k-points) on 16 vCPUs.", "Together these used 21 vCPU-hours."]}}